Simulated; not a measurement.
{"formula": "Cu2Au2Sn", "space_group": "P4/mbm", "property": "orbital make-up of the electronic states", "method": {"name": "r²SCAN, with Löwdin's projections of the states", "program": "our DFT code", "known_error": "In our tests on 61 crystals, our DFT code and VASP agreed within 0.05 eV on a centre and 1 point on a share nine times in ten, but another choice of orbitals often changes a share by 10 to 60% of itself, and typically moves a centre by 0.1 eV, or by 0.3 for an early metal's d and 0.7 for a metal's p."}, "notes": ["Our DFT code projects the states on free atoms' orbitals, made orthogonal by Löwdin's method, and our own script averages over energy, so counts and shares are approximate.", "A shell's centre is the mean energy of the middle 80% of its filled states, over all its element's atoms, and its marks are the means around their 10% and 90% points. Its count includes its share of the bonds, so a formally empty shell has one too.", "Energies are from the Fermi level, and states are counted down to −12 eV, or −17 for Sn 5s and Sn 5p. A shell may have gaps between its marks, so its centre is a mean and needn't be a level. Weight in a distant band can pull a mark far out, and the centre too.", "Densities of states are of both spins, and are converged to about 5%, except beside narrow peaks and in dips. Those at the Fermi level are averaged over about 0.1 eV, so beside a steep edge they take in its tail.", "These states are calculated without spin–orbit coupling, which would split Au 5d and Sn 5p."], "caution": "Some of these results are doubtful; see the notes after them.", "structure": {"cell": {"a": 7.413, "c": 3.046}, "sites": [["Cu", "4g", 0.1571, 0.6571, 0], ["Au", "4h", 0.3613, 0.8613, 0.5], ["Sn", "2b", 0, 0, 0.5]], "relaxed_in": "r²SCAN", "starting_structure": "a calculated one from the Alexandria database"}, "values": {"filled_shells": {"Cu 3d": {"electrons_per_atom": 9.8, "centre_eV": -2.53, "lower_mark_eV": -4.3, "upper_mark_eV": -1.8}, "Au 5d": {"electrons_per_atom": 9.7, "centre_eV": -4.97, "lower_mark_eV": -6.3, "upper_mark_eV": -2.6}, "Sn 5s": {"electrons_per_atom": 1.6, "centre_eV": -7.2, "lower_mark_eV": -10.2, "upper_mark_eV": -1.6}, "Sn 5p": {"electrons_per_atom": 2.8, "centre_eV": -3.85, "lower_mark_eV": -7.7, "upper_mark_eV": -0.7}}, "states_at_the_fermi_level_per_eV_per_atom": 0.29, "mean_states_per_eV_per_atom_in_ranges_from_the_fermi_level": {"−1.5 to 0 eV": 0.38, "−0.3 to 0 eV": 0.29, "0 to 0.3 eV": 0.27, "0 to 1.5 eV": 0.27}, "shares_at_the_fermi_level_percent": {"Sn 5p": 29, "Cu 3d": 13, "Au 5d": 9, "Sn 5s": 7, "the rest": 42}, "states_at_the_fermi_level_per_eV_per_atom_of_its_element": {"Cu 3d": 0.093, "Au 5d": 0.065, "Sn 5s": 0.1, "Sn 5p": 0.42}}, "ground_state": {"method": "r²SCAN", "program": "our DFT code", "energy_above_hull_meV_per_atom": 99, "magnetic_order": "none"}, "notes_on_the_results": {"notes": ["Within 1.5 eV of the Fermi level the density of states, per eV and atom and averaged over about 0.1 eV, is highest (0.65) at the lower end of that range. Within 1.5 eV of the Fermi level it is lowest (0.23) at +0.40 eV.", "The rest of the states lies in shells that aren't named, such as most elements' outer s, or in no orbital, as between the atoms. At the Fermi level it is so large that the named shells are a poor description. Most metals' empty p shells aren't projected on, so their neighbours' counts and shares take in part of that weight."]}, "run_times": {"this_property": ["Our DFT code, r²SCAN single point with density of states (10 atoms, 300 k-points, 1,782-point k-mesh for the density of states): 32 s on 16 vCPUs (Intel Xeon)."]}}